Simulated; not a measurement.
{"formula": "Sr3Bi2", "space_group": "R-3", "property": "lattice thermal conductivity", "of": {"temperature_K": 600}, "method": {"name": "the phonons' Boltzmann equation with three-phonon, four-phonon and isotope scattering but none by electrons, and wave-like tunnelling between branches, on forces from r²SCAN+rVV10", "program": "The DFT code, phono3py 4.13 and FourPhonon 1.3, with our own scripts for the force constants", "known_error": "In our test of r²SCAN near 300 K on 7 crystals with such strongly damped phonons, it was typically a factor of 1.4 from the measured value, and mostly too low. None of those was a metal or a magnet, or held hydrogen."}, "notes": ["The conductivity is a mean over directions, for the perfect lattice as it is at 0 K, whether or not that survives to this temperature.", "The force constants were fitted to the forces in 92 randomly displaced supercells, without the long-range forces of Born charges, which need a gap.", "The strongest bonds set the cubic forces' share, which says little of a loosely held atom.", "The carriers' medians are weighted by the heat that each mode carries, and that of the free path needn't be the product of the other two. These medians follow whichever modes still carry the heat, so more scattering can raise them.", "Branches are counted from the lowest at each wavevector.", "The phonons' mesh has 441 wavevectors, and a listed mode's share of the heat is that of all its equivalent wavevectors together. The modes nearest Γ also stand for the longer waves that the mesh misses, so their shares, and those of the lowest frequencies, depend on the mesh.", "Tunnelling between branches is in the conductivity, and is left out of the shares of the heat and of the medians.", "An element's sites are numbered in the order in which the structure lists them.", "The heat capacity and the diffusivity too are the vibrations' alone.", "The supercells' electrons are smeared by 0.2 eV, which weakens any anomaly that comes from the Fermi surface.", "Wavevectors q are in the reciprocal axes of the conventional cell.", "The vibrations are calculated without spin–orbit coupling, which can shift them with such heavy atoms.", "The remaining notes are on the crystal's structure and ground state.", "The ground state's two gaps alone don't show whether spin–orbit coupling has inverted the bands."], "caution": "Some of these results are doubtful; see the notes after them.", "structure": {"cell": {"a": 9.886, "c": 21.114}, "sites": [["Sr", "3a", 0, 0, 0], ["Sr", "6c", 0, 0, 0.1802], ["Sr", "18f", 0.0061, 0.2854, 0.4106], ["Bi", "18f", 0.0122, 0.3769, 0.58]], "relaxed_in": "r²SCAN+rVV10", "starting_structure": "a guess, made by putting other elements into another crystal's structure, and relaxing or resizing it with learned potentials"}, "values": {"conductivity_W_per_m_K": 0.53, "conductivity_by_axis_W_per_m_K": {"a": 0.54, "b": 0.54, "c": 0.5}, "isotopically_pure_conductivity_W_per_m_K": 0.53, "conductivity_in_100_nm_grains_W_per_m_K": 0.45, "conductivity_by_axis_within_one_100_nm_grain_W_per_m_K": {"a": 0.46, "b": 0.46, "c": 0.42}, "frequency_below_which_heat_is_carried_in_100_nm_grains_cm-1": {"50%": 30, "90%": 74}, "percent_of_heat_by_the_lowest_three_branches_in_100_nm_grains": 71, "lattice_thermal_diffusivity_mm2_per_s": 0.51, "isochoric_heat_capacity_MJ_per_m3_K": 1.04, "heat_carriers": {"median_free_path_nm": 13, "median_speed_km_per_s": 1.6, "median_lifetime_ps": 6.9, "percent_of_heat_capacity_that_carries_half_the_heat": 0.68}, "frequency_below_which_heat_is_carried_cm-1": {"50%": 25, "90%": 66}, "percent_of_heat_by_frequency_cm-1": {"0 to 10": 16, "10 to 20": 21, "20 to 30": 24, "30 to 40": 15, "40 to 50": 6, "50 to 60": 6, "60 to 70": 4, "70 to 80": 2, "80 to 90": 1, "90 to 100": 2, "over 100": 4}, "percent_of_heat_by_branch": {"1": 21, "2": 28, "3": 27, "4": 1, "5": 1, "6": 2, "7 to 45": 19}, "modes_that_carry_the_most_heat": [{"branch": 2, "at": "q = (1/7, 0, 0)", "equivalent_wavevectors": 6, "frequency_cm-1": 10, "speed_km_per_s": 1.7, "lifetime_ps": 51, "percent_of_heat": 6.6}, {"branch": 3, "at": "q = (1/7, 0, 0)", "equivalent_wavevectors": 6, "frequency_cm-1": 18, "speed_km_per_s": 3.1, "lifetime_ps": 16, "percent_of_heat": 6.3}, {"branch": 3, "at": "q = (0, 1/7, 1/3)", "equivalent_wavevectors": 6, "frequency_cm-1": 23, "speed_km_per_s": 2.9, "lifetime_ps": 13, "percent_of_heat": 3.9}, {"branch": 3, "at": "q = (1/7, 0, 1/3)", "equivalent_wavevectors": 6, "frequency_cm-1": 23, "speed_km_per_s": 2.9, "lifetime_ps": 12, "percent_of_heat": 3.8}, {"branch": 1, "at": "q = (1/7, 0, 0)", "equivalent_wavevectors": 6, "frequency_cm-1": 10, "speed_km_per_s": 1.7, "lifetime_ps": 27, "percent_of_heat": 3.2}, {"branch": 1, "at": "q = (0, 0, 1/3)", "equivalent_wavevectors": 2, "frequency_cm-1": 9, "speed_km_per_s": 1.8, "lifetime_ps": 68, "percent_of_heat": 3.1}, {"branch": 2, "at": "q = (0, 0, 1/3)", "equivalent_wavevectors": 2, "frequency_cm-1": 9, "speed_km_per_s": 1.8, "lifetime_ps": 68, "percent_of_heat": 3.1}, {"branch": 2, "at": "q = (0, 1/7, 1/3)", "equivalent_wavevectors": 6, "frequency_cm-1": 14, "speed_km_per_s": 1.8, "lifetime_ps": 18, "percent_of_heat": 2.0}], "heat_capacity_weighted_anharmonic_linewidth_percent_of_frequency": 4.2, "cubic_forces_at_classical_thermal_displacements_percent_of_harmonic": 27, "four_phonon_percent_of_heat_carrying_phonons_scattering": 10, "tunnelling_percent_of_conductivity": 24}, "ground_state": {"method": "r²SCAN+rVV10", "program": "dft", "energy_above_hull_meV_per_atom": 0, "magnetic_order": "none"}, "notes_on_the_results": {"notes": ["In r²SCAN+rVV10 the crystal has no gap, or one of under 0.1 eV. Heat that electrons carry, which is most of a good metal's, is left out, and so is their scattering of phonons. In our test, InAs, InSb and black phosphorus, whose calculated gaps are under 0.1 eV, came within 13% of their measured conductivities. Cu, TiC and θ-TaN came within 15% of the lattice's part in published calculations that have that scattering, but W was 4 times as high. Al was about 2 to 3.5 times as high as published even without it. TiN, HfN, TaC and NbC, which were checked for their high values, were 4 to 9 times as high as published lattice parts.", "The conductivity would be 10% higher without four-phonon scattering, and unchanged in the relaxation-time approximation.", "Our own correction for the longest sound waves, which phono3py's mesh samples poorly, gives 12% of the conductivity.", "The grains' walls are taken to scatter every phonon. The conductivity in grains includes 0.12 W/(m K) of tunnelling, which was calculated again with the walls' scattering added to the modes' widths. The values by axis within one grain include tunnelling.", "Tunnelling isn't calculated again for the mean values without four-phonon scattering and with one isotope of each element, but is held at 0.12 W/(m K).", "By the fitted force constants, the lowest optical mode at Γ is 50 cm⁻¹, with 70% of its kinetic energy on Bi and 30% on Sr (24% on Sr3); and the lowest mode of the waves that double the cell, at q = (1/2, 0, 1/2), is 28 cm⁻¹, moving the atoms mostly along c, with 64% of its kinetic energy on Bi and 36% on Sr (21% on Sr3 and 10% on Sr2). Under 40 cm⁻¹ the fit can be off by tens of cm⁻¹, and can hide a weak instability. A mode can be low because its atoms are heavy, so these shares needn't show which atom is held most loosely.", "At 600 K its phonons are strongly damped. Heat then also shifts their frequencies, which is left out, and can change the value by a third or more.", "A separate calculation of its harmonic spectrum, by frozen waves, found no imaginary mode at its own wavevectors.", "The remaining notes are on the crystal's structure and ground state.", "The ground state's bands, in r²SCAN+rVV10, touch or overlap only slightly, and that functional can close a real gap."]}, "run_times": {"this_property": ["Drawing of randomly displaced supercells: 1 s on 4 vCPUs (Intel Xeon).", "r²SCAN+rVV10 single point, 96 runs: from 22 s (45 atoms, 9 k-points) to 3.9 min (75 atoms, 24 k-points) on 16 vCPUs (AMD EPYC), summing to 1.7 h.", "phono3py and FourPhonon, phonon Boltzmann transport with three-phonon scattering and randomly sampled four-phonon processes, after a fit of force constants to given forces (15 atoms, 441 three-phonon q-points): 6.9 min on 16 vCPUs (AMD EPYC).", "Together these used 29 vCPU-hours."]}}